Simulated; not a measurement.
{"formula": "EuTe", "space_group": "Fm-3m", "property": "the elastic constants, and the bulk, shear and Young's moduli", "method": {"name": "small strains, starting from the crystal as relaxed in optB86b-vdW", "program": "VASP 6.6.1", "run_in": "optB86b-vdW", "as_run": ["VASP strained the relaxed crystal, in optB86b-vdW."], "in_general": "The cell is strained slightly along each independent direction, its atoms are relaxed, and the elastic constants are read from the stresses, in the ground state's own method and magnetic order. The moduli are Hill's means for a dense polycrystal at 0 K. They say how a perfect crystal gives at first, and nothing of when it yields or breaks. Our DFT code, VASP or ABINIT gives the forces and stresses, and our own scripts fit the constants to them. Outside our DFT code they also relax the atoms, and they correct VASP's stress for its cutoff.", "caveats": ["The ground state's runs didn't search the filling of the open d or f shell, so a state of lower energy, perhaps with a gap, may have been missed."]}, "notes": ["VASP strained the relaxed crystal, in optB86b-vdW."], "caution": "Some of these results are doubtful; see the notes after them.", "structure": {"cell": {"a": 6.455}, "sites": [["Eu", "4a", 0, 0, 0], ["Te", "4b", 0.5, 0.5, 0.5]], "relaxed_in": "optB86b-vdW", "starting_structure": "a measured one from the Crystallography Open Database"}, "values": {"bulk_modulus_in_GPa": 38, "shear_modulus_in_GPa": 26, "Young's_modulus_in_GPa": 63}, "notes_on_the_results": {"notes": ["Elastic constants in GPa (atoms relaxed under strains of about 2%): C₁₁ = 106, C₁₂ = 3.8, C₄₄ = 15.5.", "A polycrystal, by Hill's mean: bulk modulus 37.8 GPa, shear modulus 25.6 GPa, Young's modulus 62.7 GPa, Poisson's ratio 0.22. The crystal is so anisotropic that the mean is only a rough guide, since Reuss's and Voigt's bounds put the shear modulus between 21.5 and 29.7 GPa."]}, "run_times": {"this_calculation": ["The learned potential PET-OMat, finite-difference Hessian to precondition DFT's relaxation, 3 runs (2 atoms): 1 s each on 4 vCPUs (AMD EPYC), summing to 3 s.", "VASP, optB86b-vdW relaxation in a fixed cell for the elastic constants, 3 runs (2 atoms, 18×18×18 k-mesh, spin-polarised, 1 step): 2.8 to 6.4 min each on 16 vCPUs, summing to 15 min.", "Together these used 4.1 vCPU-hours."]}}